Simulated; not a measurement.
{"material": "Pt₃Zn on O-terminated diamond(001)", "family": "contacts to diamond", "design": {"semiconductor": "diamond", "face": "(001)", "contact": "Pt3Zn", "termination": "O"}, "name": "Pt₃Zn on O-terminated diamond(001)", "semiconductor": "diamond", "semiconductor_face": "(001)", "contact": "Pt3Zn", "contact_structure": "relaxed from COD 1522607", "contact_space_group": "Pm-3m", "spin": "none, so any magnetic order is left out", "terminating_element": "O", "segregated_element": null, "method": "Periodic cells of alternating semiconductor and contact, each with two interfaces and its own orientation of the contact, which takes the strain. The learned potential PET-MAD chose each cell's endings and arrangement. Our DFT code then relaxed all but the semiconductor's middle in r²SCAN (PAW, 480 eV). A barrier joins r²SCAN's Fermi level to the bulk's HSE06 band edges through the electrostatic potential in that middle, with spin–orbit coupling in the valence edge. It and the interface energy are means of the cell's two interfaces. The interface energy is against the bulk semiconductor and the strained contact, whose strain energy is the learned potential's, at the chemical potentials given, which are in the middle of any range that is left free, and against the pure element for any added atoms. That with no reservoir has each cell at the potentials that favour it least, of those that the two crystals allow. A relaxation has settled once its forces are under 0.12 eV/Å and the next step promises under 0.03 eV, or once they are under 0.35 eV/Å and two steps have gained under 0.03 eV.", "check_against_measurements": {"summary": "This method failed its comparison with measurements on such contacts. Against published hole barriers of 38 contacts on bare or terminated diamond, it was 0.62 eV off (root mean square), and 0.31 eV too high on average. The difference between two contacts or terminations was 0.66 eV off, which ties with the 0.67 eV of predicting none. Compounds and interface energies are unchecked. That comparison came before terminated faces were made to keep their order, and a rerun of most of those cases was no better. The calculated gap is 5.30 eV, against a measured 5.47 (as quoted by Baumann and Nemanich, Journal of Applied Physics 83, 2072, 1998). So these values are this method's, and aren't known to be a real contact's.", "properties": {}}, "notes": ["with one cell, the barrier is that of the arrangement found, and another search could give a different one", "every interface is clean and at 0 K; the search lets the outer 3 to 4 Å of each crystal mix, which for a reactive metal can take up most or all of the contact, as that may be only 11 Å thick", "the search is short and can miss the lowest arrangement, and the barriers have no image lowering or band bending", "the k-mesh is shifted to leave out the zone's centre, so states at a band's very edge aren't sampled; a negative barrier means that the Fermi level lies in the band, and its size is rough", "VASP supplied the band edges' small steps from the k-mesh to the true extrema, and the spin–orbit shift", "each face has one terminating atom for each of its outer atoms, and the search favoured arrangements that keep that layer on it under the contact"], "caution": "Some of these results are doubtful; see the notes after them.", "electron_barrier_eV": 2.35, "hole_barrier_eV": 2.94, "hse06_band_gap_eV": 5.3, "interface_energy_J_per_m2": 0.07, "interface_energy_with_no_reservoir_J_per_m2": 0.5, "values_are": "means over the cells", "cells_without_a_result": 0, "barrier_standard_error_eV": 0.58, "barrier_standard_error_is": "from the difference between a cell's two interfaces", "chemical_potentials_against_the_elements_eV": {"C": 0.0, "Pt": -0.24, "Zn": -0.73}, "cells": [{"contact_face": "(100)", "contact_strains_percent": [2.2, 2.2], "area_angstrom2": 31.7, "formula": "C95O10Pt17Zn8", "electron_barrier_eV": 2.35, "hole_barrier_eV": 2.94, "interface_energy_J_per_m2": 0.07, "rough_electron_barriers_at_the_semiconductors_upper_and_lower_faces_from_the_field_in_its_middle_eV": [2.93, 1.77], "k_mesh": [6, 6, 1], "largest_force_eV_per_angstrom": 0.366, "relaxation_settled": false, "thickest_mixed_layer_angstrom": 0.0, "contact_atoms": 25, "contact_atoms_over_3.6_angstrom_from_the_semiconductors": 23, "structure_from_the_learned_potential": {"lattice_angstrom": [[2.518, 5.035, 0.0], [-5.035, 2.518, 0.0], [1.008, -3.554, 32.992]], "species": ["Pt", "Pt", "Pt", "Pt", "Zn", "Zn", "Pt", "O", "O", "O", "O", "O", "C", "C", "C", "C", "C", "C", "C", "C", "C", "C", "C", "C", "C", "C", "C", "C", "C", "C", "C", "C", "C", "C", "C", "C", "C", "C", "C", "C", "C", "C", "C", "C", "C", "C", "C", "C", "C", "C", "C", "C", "C", "C", "C", "C", "C", "C", "C", "C", "C", "C", "C", "C", "C", "C", "C", "C", "C", "C", "C", "C", "C", "C", "C", "C", "C", "C", "C", "C", "C", "C", "C", "C", "C", "C", "C", "C", "C", "C", "C", "C", "C", "C", "C", "C", "C", "C", "C", "C", "C", "C", "C", "C", "C", "C", "C", "O", "O", "O", "O", "O", "Zn", "Zn", "Pt", "Pt", "Pt", "Pt", "Zn", "Zn", "Pt", "Pt", "Pt", "Pt", "Pt", "Pt", "Zn", "Zn", "Pt", "Pt"], "cartesian_positions_angstrom": [[-1.697, 1.865, -13.067], [-4.237, 3.137, -13.057], [-0.454, 4.343, -12.998], [-2.991, 5.615, -12.984], [1.444, 5.035, -11.373], [-2.347, 3.716, -11.324], [-1.003, 6.335, -11.136], [-1.265, 1.26, -8.791], [1.261, 3.796, -8.787], [-1.254, 6.282, -8.804], [-1.253, 3.769, -8.808], [-3.754, 3.779, -8.798], [-3.77, 2.531, -7.982], [-1.249, 2.512, -7.972], [1.261, 5.044, -7.966], [1.263, 2.525, -7.98], [-1.254, 5.01, -7.978], [-2.512, 2.513, -7.116], [-5.027, 2.521, -7.114], [0.008, 2.521, -7.113], [-2.512, 5.036, -7.117], [0.001, 5.036, -7.113], [-2.518, 3.775, -6.221], [-2.513, 6.294, -6.223], [-0.0, 3.776, -6.224], [-2.518, 1.259, -6.221], [0.001, 1.262, -6.22], [1.259, 3.778, -5.337], [-1.255, 1.26, -5.334], [-3.774, 3.775, -5.328], [-1.257, 3.774, -5.336], [-1.261, 6.295, -5.336], [-3.778, 5.039, -4.446], [1.262, 5.037, -4.448], [-1.262, 5.034, -4.45], [-3.776, 2.515, -4.444], [-1.26, 2.516, -4.447], [0.0, 5.036, -3.561], [-2.518, 2.518, -3.561], [-2.518, 5.036, -3.561], [0.0, 0.0, -3.561], [0.0, 2.518, -3.561], [0.0, 6.294, -2.67], [-2.518, 3.777, -2.67], [-2.518, 6.294, -2.67], [0.0, 1.259, -2.67], [0.0, 3.777, -2.67], [1.259, 3.777, -1.78], [-1.259, 1.259, -1.78], [-1.259, 3.777, -1.78], [-1.259, 6.294, -1.78], [-3.777, 3.777, -1.78], [1.259, 5.036, -0.89], [-1.259, 2.518, -0.89], [-1.259, 5.036, -0.89], [-3.777, 2.518, -0.89], [1.259, 2.518, -0.89], [-2.518, 5.036, 0.0], [0.0, 0.0, 0.0], [0.0, 2.518, 0.0], [0.0, 5.036, 0.0], [-2.518, 2.518, 0.0], [-2.518, 6.294, 0.89], [0.0, 1.259, 0.89], [0.0, 3.777, 0.89], [-2.518, 1.259, 0.89], [-2.518, 3.777, 0.89], [-1.259, 3.777, 1.78], [-1.259, 6.294, 1.78], [-3.777, 3.777, 1.78], [1.259, 3.777, 1.78], [-1.259, 1.259, 1.78], [-1.259, 5.036, 2.67], [-3.777, 2.518, 2.67], [1.259, 2.518, 2.67], [1.259, 5.036, 2.67], [-1.259, 2.518, 2.67], [0.0, 2.518, 3.561], [0.0, 5.036, 3.561], [-2.518, 2.518, 3.561], [-2.518, 5.036, 3.561], [0.0, 0.0, 3.561], [-2.518, 1.263, 4.448], [0.003, 1.258, 4.446], [-2.522, 3.774, 4.447], [-2.521, 6.297, 4.451], [-0.004, 3.774, 4.453], [-3.774, 3.776, 5.336], [-1.258, 6.297, 5.332], [-1.253, 1.26, 5.33], [1.257, 3.776, 5.341], [-1.261, 3.768, 5.337], [-1.268, 5.034, 6.207], [-3.771, 5.019, 6.227], [1.254, 5.055, 6.223], [-1.254, 2.501, 6.232], [-3.783, 2.528, 6.227], [-2.507, 5.021, 7.104], [0.003, 5.042, 7.113], [0.03, 2.509, 7.129], [0.002, 0.01, 7.124], [-2.498, 2.507, 7.136], [-0.25, 6.291, 7.889], [-2.575, 6.291, 7.935], [0.03, 3.779, 7.968], [-0.068, 1.257, 8.003], [-2.414, 3.77, 8.023], [-1.307, 6.303, 8.741], [-1.113, 3.779, 8.779], [1.271, 3.78, 8.776], [-3.362, 3.775, 8.958], [-0.85, 1.275, 8.986], [1.286, 5.236, 10.735], [-2.669, 3.951, 10.81], [-0.68, 4.605, 12.352], [-1.96, 2.076, 12.423], [-3.216, 5.862, 12.42], [-4.493, 3.334, 12.49], [-2.564, 3.976, 14.301], [1.171, 5.22, 14.327], [-1.322, 6.449, 14.303], [-0.075, 2.744, 14.291], [-3.214, 5.852, 16.193], [-1.964, 2.077, 16.173], [-0.702, 4.597, 16.21], [-4.472, 3.331, 16.158], [-2.594, 3.954, 18.068], [1.197, 5.241, 18.056], [-1.323, 6.507, 18.088], [-0.083, 2.679, 18.042]]}, "structure_relaxed_in_r2scan": {"lattice_angstrom": [[2.518, 5.035, 0.0], [-5.035, 2.518, 0.0], [1.063, -3.53, 33.252]], "species": ["Pt", "Pt", "Pt", "Pt", "Zn", "Zn", "Pt", "O", "O", "O", "O", "O", "C", "C", "C", "C", "C", "C", "C", "C", "C", "C", "C", "C", "C", "C", "C", "C", "C", "C", "C", "C", "C", "C", "C", "C", "C", "C", "C", "C", "C", "C", "C", "C", "C", "C", "C", "C", "C", "C", "C", "C", "C", "C", "C", "C", "C", "C", "C", "C", "C", "C", "C", "C", "C", "C", "C", "C", "C", "C", "C", "C", "C", "C", "C", "C", "C", "C", "C", "C", "C", "C", "C", "C", "C", "C", "C", "C", "C", "C", "C", "C", "C", "C", "C", "C", "C", "C", "C", "C", "C", "C", "C", "C", "C", "C", "C", "O", "O", "O", "O", "O", "Zn", "Zn", "Pt", "Pt", "Pt", "Pt", "Zn", "Zn", "Pt", "Pt", "Pt", "Pt", "Pt", "Pt", "Zn", "Zn", "Pt", "Pt"], "cartesian_positions_angstrom": [[-1.681, 1.909, -13.51], [-4.271, 3.202, -13.526], [-0.458, 4.343, -13.48], [-3.051, 5.644, -13.499], [1.426, 5.045, -11.882], [-2.38, 3.768, -11.87], [-1.106, 6.313, -11.777], [-1.257, 1.262, -8.806], [1.26, 3.783, -8.802], [-1.253, 6.288, -8.805], [-1.253, 3.777, -8.816], [-3.77, 3.774, -8.804], [-3.774, 2.515, -7.994], [-1.255, 2.523, -7.996], [1.262, 5.041, -7.993], [1.265, 2.518, -7.996], [-1.256, 5.029, -7.994], [-2.514, 2.516, -7.126], [-5.032, 2.518, -7.122], [0.005, 2.52, -7.127], [-2.513, 5.036, -7.124], [0.002, 5.036, -7.124], [-2.516, 3.776, -6.234], [-2.515, 6.293, -6.23], [-0.0, 3.776, -6.231], [-2.515, 1.259, -6.231], [0.0, 1.262, -6.234], [1.26, 3.775, -5.341], [-1.255, 1.259, -5.34], [-3.776, 3.776, -5.345], [-1.259, 3.778, -5.341], [-1.256, 6.295, -5.342], [-3.776, 5.033, -4.452], [1.259, 5.035, -4.451], [-1.259, 5.036, -4.451], [-3.777, 2.52, -4.451], [-1.259, 2.518, -4.451], [0.0, 5.036, -3.561], [-2.518, 2.518, -3.561], [-2.518, 5.036, -3.561], [0.0, 0.0, -3.561], [0.0, 2.518, -3.561], [0.0, 6.294, -2.67], [-2.518, 3.777, -2.67], [-2.518, 6.294, -2.67], [0.0, 1.259, -2.67], [0.0, 3.777, -2.67], [1.259, 3.777, -1.78], [-1.259, 1.259, -1.78], [-1.259, 3.777, -1.78], [-1.259, 6.294, -1.78], [-3.777, 3.777, -1.78], [1.259, 5.036, -0.89], [-1.259, 2.518, -0.89], [-1.259, 5.036, -0.89], [-3.777, 2.518, -0.89], [1.259, 2.518, -0.89], [-2.518, 5.036, 0.0], [0.0, 0.0, 0.0], [0.0, 2.518, 0.0], [0.0, 5.036, 0.0], [-2.518, 2.518, 0.0], [-2.518, 6.294, 0.89], [0.0, 1.259, 0.89], [0.0, 3.777, 0.89], [-2.518, 1.259, 0.89], [-2.518, 3.777, 0.89], [-1.259, 3.777, 1.78], [-1.259, 6.294, 1.78], [-3.777, 3.777, 1.78], [1.259, 3.777, 1.78], [-1.259, 1.259, 1.78], [-1.259, 5.036, 2.67], [-3.777, 2.518, 2.67], [1.259, 2.518, 2.67], [1.259, 5.036, 2.67], [-1.259, 2.518, 2.67], [0.0, 2.518, 3.561], [0.0, 5.036, 3.561], [-2.518, 2.518, 3.561], [-2.518, 5.036, 3.561], [0.0, 0.0, 3.561], [-2.517, 1.263, 4.451], [0.001, 1.26, 4.448], [-2.52, 3.771, 4.451], [-2.518, 6.298, 4.455], [-0.002, 3.773, 4.459], [-3.778, 3.776, 5.336], [-1.255, 6.299, 5.34], [-1.254, 1.262, 5.339], [1.26, 3.78, 5.35], [-1.264, 3.765, 5.345], [-1.267, 5.031, 6.211], [-3.766, 5.014, 6.226], [1.244, 5.062, 6.232], [-1.261, 2.495, 6.248], [-3.775, 2.536, 6.237], [-2.504, 5.028, 7.109], [-0.017, 5.058, 7.121], [0.034, 2.498, 7.133], [-0.006, 0.016, 7.126], [-2.51, 2.499, 7.164], [-0.243, 6.288, 7.96], [-2.571, 6.298, 7.945], [0.036, 3.778, 7.954], [-0.062, 1.252, 8.044], [-2.37, 3.777, 8.039], [-1.397, 6.304, 8.753], [-1.087, 3.769, 8.773], [1.253, 3.798, 8.752], [-3.269, 3.794, 8.998], [-0.688, 1.284, 9.101], [1.281, 5.285, 10.788], [-2.611, 3.998, 10.833], [-0.66, 4.652, 12.332], [-1.926, 2.125, 12.4], [-3.193, 5.912, 12.384], [-4.458, 3.392, 12.45], [-2.548, 4.023, 14.248], [1.205, 5.273, 14.26], [-1.297, 6.51, 14.18], [-0.05, 2.791, 14.183], [-3.191, 5.904, 16.055], [-1.93, 2.131, 16.053], [-0.673, 4.647, 16.064], [-4.448, 3.391, 16.045], [-2.566, 4.017, 17.89], [1.221, 5.282, 17.886], [-1.303, 6.551, 17.91], [-0.041, 2.744, 17.932]]}}], "notes_on_the_results": {"notes": ["the relaxation of cell 1 stopped before it had settled, so those values aren't a fully relaxed interface's", "the search could add or remove atoms at the chemical potentials given, as if from a reservoir, and the interface energy includes what that gained; had the two crystals been their only source, with pure elements left over, the same cells would give 0.50 J/m², or less if those elements reacted in turn"]}, "run_times": ["structure search with the learned potential PET-MAD (130 atoms): 1,375 s on 16 vCPUs (AMD EPYC).", "r²SCAN relaxation in our DFT code (130 atoms): 541 s on 16 vCPUs (Intel Xeon).", "r²SCAN single point in our DFT code (130 atoms): 319 s on 16 vCPUs (AMD EPYC)."]}